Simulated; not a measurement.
{"formula": "NaLiPuCl5", "space_group": "C2/c", "property": "effective masses", "method": {"name": "r²SCAN+rVV10 without spin–orbit coupling or phonons, as the bare bands' conductivity masses, averaged over each edge's carriers at 300 K", "program": "The DFT code and BoltzTraP2 26.3.1"}, "notes": ["A carrier's mass is the harmonic mean over directions.", "The distance to the next band is the least at one k-point, among the states within 0.1 eV of the edge.", "A density-of-states mass is that of one band with both spins which would hold as many carriers.", "The moments are held in their order, which a real crystal may have lost at 300 K. Another order, even of nearly the same energy, can halve or double a heavy mass.", "Values are capped at 50 mₑ. A heavier mass is only rough, and the interpolation's noise can make it far too light.", "In reality an actinide's 5f bands are much changed by spin–orbit coupling and by correlation, which are left out, so the figures for any edge that is made of them are only a rough guide.", "Coordinates of k are in the reciprocal axes of the conventional cell.", "The remaining notes are on the crystal's structure and ground state.", "A partly filled 5f shell has several states in r²SCAN, and a calculation can end in one that is up to 0.1 eV per atom above the lowest, with another gap and another ranking of the magnetic orders.", "r²SCAN puts the filled 5f levels of plutonium too high and the empty ones too low, so the real gap may be much wider than r²SCAN's, as it was by 1.5 to 2 eV in our tests of three dioxides.", "With spin–orbit coupling a gap in r²SCAN+rVV10 is usually too narrow, so it needn't be nearer the real one than the gap without.", "r²SCAN+rVV10 can choose the wrong magnetic order, or give one to a crystal that really has none."], "caution": "Some of these results are doubtful; see the notes after them.", "values": {"electron_mass_mₑ": 16, "electron_masses_by_direction_mₑ": {"along c": 6.0, "along b": "over 50", "normal to the bc plane": "over 50"}, "electron_density_of_states_mass_mₑ": 9.9, "effective_density_of_conduction_states_at_300_K_per_cm3": 7.8e+20, "conduction_bottom_at": "zone-boundary point k = (0, 1, 0)", "distance_to_the_next_conduction_band_of_its_spin_eV": 0.0, "distance_to_the_conduction_bottom_of_the_other_spin_eV": 1.6, "hole_mass_mₑ": "over 50", "hole_masses_by_direction_mₑ": {"along c": "over 50", "along b": "over 50", "normal to the bc plane": "over 50"}, "hole_density_of_states_mass_mₑ": 28, "effective_density_of_valence_states_at_300_K_per_cm3": 3.7e+21, "valence_top_at": "Γ", "distance_to_the_next_valence_band_of_its_spin_eV": 0.0, "distance_to_the_valence_top_of_the_other_spin_eV": 2.54}, "structure": {"cell": {"a": 8.336, "b": 11.643, "c": 9.644, "beta": 112.76}, "sites": [["Na", "4e", 0, 0.3736, 0.25], ["Li", "4e", 0, 0.6896, 0.25], ["Pu", "4a", 0, 0, 0], ["Cl", "4e", 0, 0.1148, 0.25], ["Cl", "8f", 0.1542, 0.191, 0.6513], ["Cl", "8f", 0.1676, 0.4359, 0.9431]], "relaxed_in": "r²SCAN+rVV10", "starting_structure": "a calculated one from the Alexandria database"}, "ground_state": {"method": "r²SCAN+rVV10", "program": "dft", "energy_above_hull_meV_per_atom": 78, "magnetic_order": "ferromagnetic", "kind_of_order_is_decided_in_this_method": false}, "notes_on_the_results": {"notes": ["Electrons, whose edge lies at the zone-boundary point k = (0, 1, 0): 6.00 mₑ along c, 91 along b and 120 normal to the bc plane, with a harmonic mean of 16.2. Their density-of-states mass, that of one band with both spins which would hold as many carriers as all their valleys do, is 9.89 mₑ. At the edge's own wavevector, the next band of its spin lies 0.14 eV higher. Among the states within 0.1 eV of the edge, that vertical distance falls to zero. The other spin's edge lies about 1.60 eV higher.", "The valence band comes within 0.02 eV of its top at the zone-boundary point k = (0, 1, 0) too.", "Holes, whose edge lies at Γ: 840 mₑ along c, 2300 along b and 3500 normal to the bc plane, with a harmonic mean of 1600. Their band comes within 0.02 eV of that edge at the zone-boundary point k = (0, 1, 0), where the gap counts as direct. Their density-of-states mass, that of one band with both spins which would hold as many carriers as all their valleys do, is 27.7 mₑ. Two bands of one spin meet at the edge, to within 5 meV. The other spin's edge lies about 2.54 eV lower.", "The gap of these bands, 0.95 eV, is well under HSE06's, 3.51, so their edges may be other states than the real ones, or have other shapes.", "A check of the slopes at some points suggests that the interpolation makes the electrons about 10% too heavy.", "The remaining notes are on the crystal's structure and ground state.", "The ground state's moments on plutonium are the spins alone, without the orbital moments that spin–orbit coupling brings. The real moments on plutonium, and their order, may be quite different, or they may vanish.", "The magnetic order is undecided, since the lowest states are too close to rank with confidence."], "on_the_method": {"known_error": "We have no test on magnets or on bands as narrow as its electrons' and holes', whose masses depend strongly on the functional, and whose real carriers often hop as small polarons."}}, "run_times": {"this_property": ["r²SCAN+rVV10 single point with band energies, 5 runs (16 atoms, 128 k-points, spin-polarised): from 58 s (bands at 88 k-points) to 3.6 min (bands at 320 k-points) on 16 vCPUs, summing to 12 min.", "BoltzTraP2, band interpolation and Boltzmann transport (16 atoms, 8 bands, 204 irreducible k-points): 4 s on 4 vCPUs (Intel Xeon).", "Together these used 3.2 vCPU-hours."]}}